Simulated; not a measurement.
{"title": "Selective deposition: MoO₂Cl₂ [dichlorodioxomolybdenum] on a layer of the inhibitor BuPO₃H₂ [butylphosphonic acid] on amorphous Ta₂O₅ with 4.7 OH per nm²", "layer": {"each_molecule_binds_by": "BuPO₃H₂ + OH* → PC₄H₁₀O₃* + H₂O", "molecules_in_the_full_cell": 6, "molecules_per_nm2": 4.7, "note": "The layer is taken as given here, whether or not it would form and last at a process's temperature."}, "notation": "A star marks what is bound to the surface, and an inhibitor's group is written as its formula in square brackets.", "series": [{"series": "Selective deposition: MoO₂Cl₂ [dichlorodioxomolybdenum] on a layer of BuPO₃H₂ [butylphosphonic acid] on each surface", "what_changes": "the surface"}, {"series": "Selective deposition: each precursor on a layer of BuPO₃H₂ [butylphosphonic acid] on amorphous Ta₂O₅ with 4.7 OH per nm²", "what_changes": "the precursor"}, {"series": "Selective deposition: MoO₂Cl₂ [dichlorodioxomolybdenum] on a layer of each inhibitor on amorphous Ta₂O₅ with 4.7 OH per nm²", "what_changes": "the inhibitor"}], "method": {"slab": "The slab was cut from a glass that the learned potential PET-MAD-S 1.6 quenched from the melt, and that r²SCAN+rVV10 relaxed to zero stress. Its lower part is held, and carries three split water molecules. That potential placed the water, and annealed the slab, and r²SCAN+rVV10 then chose among several forms. Learned potentials proposed the layer's packing. For this record DFT relaxed all but the 49 held atoms of the slab's 198 (Ta₂₄P₆C₂₄H₆₆O₇₈), in a periodic cell of 11.13 by 11.42 Å at 92° (1.27 nm²) that is 32.5 Å high. Those atoms and that height are the full layer's.", "dft": "Plane-wave PAW DFT in our DFT code, with a cutoff of 540 eV (around which the plane waves fade out), the Γ point alone, Gaussian smearing of 0.01 eV and a dipole correction. Each gas is one molecule in a box, at the same cutoff. Structures were converged on r²SCAN+rVV10's own forces, to 0.05 eV/Å, or at worst 0.1, unless a doubt says otherwise, by our optimiser, in which a learned potential only chooses the next point. Each energy is then a single point with a search for lower electronic states, magnetic ones included. The values in HSE06-D3(BJ), optB88-vdW, rev-vdW-DF2 and ωB97M-V are such single points on r²SCAN+rVV10's structures, and not those methods' own minima or saddles. VASP 6.6.1 repeated r²SCAN+rVV10's single points, with its own PAW datasets and a cutoff of 600 eV.", "search": "The structures were proposed by the potential PET-MAD (PET-MAD-S 1.6, learned from r²SCAN without spin), with D3(BJ) added. For binding, the whole precursor was dropped on the layer from up to 28 starts, and the lowest were briefly annealed with the layer. A reaction's own start counts as bound too, unless the potential's way in to it has a hump that would hinder it. A lower start behind such a hump is noted, or listed as a reaction if it binds by over 1.8 eV. Each search's energies count from the lowest, in DFT, of a few forms of the layer alone, among them any lower one that it had itself made. These reactions were searched, unless a note says otherwise: the sort that is fastest on the clean face and up to two others, at the roomiest places that the layer leaves, and the likeliest of a few sorts of attack on the inhibitor. For each, the precursor was lowered into the layer from up to 28 starts, held with its bonds half made, and annealed. The lowest structures were climbed to saddles, or scanned along those bonds. Where the top was low, the precursor was also drawn back out by stages, to look for a higher point on its way in. DFT then converged the best path's top and its products, but didn't follow the path between them. A saddle has a negative curvature in DFT along the reacting bonds, and may have soft unstable motions besides. Where none was reached, the top is a structure that springs held, without the springs' energy, which can lie above or below the true saddle. Where the way in has a top too, the values are for the one whose free energy at 500 K is estimated to be higher, and each rate takes whichever is higher by its own method and temperature. A second learned potential also annealed some of the best structures, and its structure is used where DFT found that clearly lower. A lower pose or path, or another reaction altogether, may exist.", "states": "All of these are r²SCAN+rVV10's, unless a key names another method. An atom's number is its place in the cell, and a bonded neighbour is any atom within about 1.3 times the sum of the covalent radii, which at a saddle can be a mere contact. Energies count from the surface before the step, with any arriving gas far away. A slab's gap and edges are those of the whole thin slab at its k-points, surface states and underside included, so they aren't the material's own. The dipole is the whole cell's, and is positive where its positive end is on top. The room above a site is the mean distance to the inhibitors' nearest heavy atom from points 1.5, 3 and 4.5 Å above it, each counted up to 6 Å. Positions are those of the precursor and the atoms that hold it, with the vacuum along +z.", "rates": "Rates are by transition-state theory, from each named method's energies on r²SCAN+rVV10's structures, with a value for each temperature. The spread is the range of the methods' logarithms. rev-vdW-DF2 and optB88-vdW are close kin, so their agreement shows little. Gases are ideal, with their translation, rigid rotation, symmetry number and spin. Calculated vibrations are r²SCAN+rVV10's harmonic ones, of the whole molecule and of the surface's light atoms that it engages. A small imaginary one counts as real, and any under 50 cm⁻¹ is raised to that. Vibrations from the clean face are r²SCAN+rVV10's harmonic ones for the same sort of state without the inhibitor, so they leave out any entropy that crowding takes. Estimated vibrations come from a rule of ours, which turns a gas's rigid motions into soft vibrations and is fitted to calculated ones, so their prefactors are only typical ones. On 919 calculated states, most of them outside that fit, it misses the free energy's thermal part by 12% on average (about 13-fold in a rate at 280 °C), and by far more with bulky ligands, so it's shifted to match a like calculated state where there is one. Every site is taken to cover 0.2 nm², to match the calculated one, to ignore its neighbours and to trap each molecule that strikes it while it's empty. Desorption follows from that by detailed balance. “At once” marks a constant over kT/h, about 10¹³ s⁻¹, where this theory fails and no spread is given. A reaction's rate is how fast an unreacted site is converted for good, if that were its only reaction. A product can fall back until its by-product leaves, or until a further step uses it up, which is assumed to take a second. Only the time that a site spends unreacted is counted, so a rate can exceed that step's. The rate includes the wait for a molecule, so it can't exceed the collisions, and methods that all reach that limit may still differ on the barrier. Tunnelling, other conformers and a weakly bound molecule's free gliding are left out, so the spread isn't the whole error. These are single steps on an ideal face, and not rates of growth."}, "known_errors": ["A second check judged r²SCAN+rVV10's mean errors by pass marks that we fixed beforehand. Its measurements are mostly of small molecules, and its desorptions mostly of weakly bound ones, near 200 K. The 55 free-energy barriers to desorption from metals were 22% off, mostly too high, which passes, but is no better than guessing one value for all (rev-vdW-DF2 was 30% off, mostly too low, and misses). Without Au and Ag r²SCAN+rVV10's error is 32%, which would miss. The 31 on bare oxides and graphite were 18% off, which passes (rev-vdW-DF2 was 29% off, and misses). The 20 prefactors of desorption were 1.5 decades off, mostly too high, which only just passes, but is no better than guessing one value for all. The 16 free-energy barriers to a first reaction on metals were 26% off, mostly too low, which misses (rev-vdW-DF2 was 26% off, mostly too low, and misses). The 14 free-energy barriers to a layer's decomposition on metals were 51% off, mostly too high, which misses, and is no better than guessing one value for all (rev-vdW-DF2 was 50% off, and misses). The worst was four times too high, in a perfect layer that left its fragments no free site, and 3 more layers gave no value. The 10 chances that a precursor reacts at a collision were 4.2 decades off, too high in 8, which misses, and is no better than guessing one value for all (rev-vdW-DF2 was 4.0 decades off, too high in 8, and misses). About half of those references are our estimates from the dose that saturates a face, whereas the calculation is for its best site. The 12 chances that H₂ or CH₄ reacts at a collision with a metal were 1.6 decades off, too high in 12, which passes (rev-vdW-DF2 was 1.0 decades off, too high in 10, and passes). The 43 full layers' densities were 27% off, which misses. On metals the outcome was right for 42 of 43 molecules that react on heating, and 18 of 27 that leave whole, which misses. Another 5 of its slowest cases hadn't ended. No rate was checked for a precursor of Mo, Ru or Hf, on a native oxide, or for any precursor on a layer.", "The layer is one packing in a small periodic cell, on an ideal slab, and a missing molecule repeats in every cell. A real layer has a range of gaps, and boundaries and dirt, and can spread aside to make room. A co-reactant can also change it, as by hydrolysing a silane's remaining ligands. So these numbers don't say whether a real film grows. No barrier in a layer has been checked against a measurement.", "Forty cases on layers were searched again, from another seed and with twice the effort. In r²SCAN+rVV10, 76 bound states moved by 0.06 eV on average (5% of the binding), and three were lower by 0.2 to 0.9 eV. 126 reactions' tops moved by 0.15 eV (13% of their mean distance from the gas's level): 12 were lower by 0.2 to 1.3 eV, and 14 higher by 0.2 to 1.0. Both searches share their potentials and their rules for sites, and can miss the same path.", "Outside the rates, energies are electronic ones, extrapolated to no smearing, with no zero-point, thermal or entropy terms and no spin–orbit coupling. They hold for this slab and coverage, and the slab's size wasn't varied for this case.", "These are calculated steps on ideal slabs, and no forecast of whether or where a film grows, even where the methods agree. A rule that we built on such steps called 22 of 50 published cases of selective deposition rightly (44%), where always saying “no selectivity” gets 25.", "The Ta₂O₅ slab isn't in its lowest form. The values here count from the slab as it was prepared, unless they say otherwise."], "doubts": ["This is one patch of 1.3 nm² of one glass, whose sites differ from each other and from other patches'."], "on_the_full_layer": {"the_layer_alone": {"room_above_the_roomiest_site_Å": 2.5, "gap_eV": {"r²SCAN+rVV10": 3.67, "HSE06-D3(BJ)": 4.79}, "band_edges_from_the_vacuum_eV": {"r²SCAN+rVV10": {"highest_filled": -6.06, "lowest_empty": -2.4}, "HSE06-D3(BJ)": {"highest_filled": -6.81, "lowest_empty": -2.02}}, "dipole_e_Å": 0.79}, "binding": {"value": {"quantity": "adsorption energy of the whole precursor, which is negative where it binds", "eV": {"r²SCAN+rVV10": -0.49, "HSE06-D3(BJ)": -0.58, "optB88-vdW": -0.63, "rev-vdW-DF2": -0.4, "ωB97M-V": -0.54, "r²SCAN+rVV10 in VASP": -0.49}, "agreement": "The slab's 5 methods with dispersion agree on the sign, and span 0.23 eV, or 47% of r²SCAN+rVV10's value."}, "held_by": "no bond or hydrogen bond, going by distances", "shortest_distances_Å": {"its Cl to an inhibitor's H": 2.76}, "height_of_its_Mo_above_the_undisturbed_layer's_highest_heavy_atom_Å": 0.1, "bader_charge_of_the_bound_molecule_e": 0.0}, "reactions": [{"sort": "an attack at the inhibitor's own O–H", "equation": "[C₄H₉O₃P]H* + MoO₂Cl₂ → [C₄H₉O₃P]MoO₂Cl* + HCl"}], "not_searched": ["The layer leaves no site for exchange of its Cl with the face's O–H.", "The layer leaves no site for addition of the face's O–H to its oxo ligand."], "rates": {"celsius": [250, 400, 550], "gas_pressure_Pa": 10, "log10_collisions_with_a_site_per_second": [4.2, 4.2, 4.1], "the_whole_molecule": {"vibrations": "estimated", "entropy_of_adsorption_J_per_mol_K_at_400_C_and_1_bar": -163, "desorption": {"log10_rate_constant_per_second": {"r²SCAN+rVV10": ["at once", "at once", "at once"], "rev-vdW-DF2": ["at once", "at once", "at once"], "optB88-vdW": [11.8, 12.8, "at once"], "HSE06-D3(BJ)": [12.2, 13.1, "at once"], "ωB97M-V": [12.6, "at once", "at once"]}}, "log10_share_of_sites_taken_if_it_did_not_react": {"r²SCAN+rVV10": [-8.9, -9.7, -10.2], "rev-vdW-DF2": [-9.7, -10.3, -10.7], "optB88-vdW": [-7.6, -8.7, -9.4], "HSE06-D3(BJ)": [-7.9, -9.0, -9.6], "ωB97M-V": [-8.4, -9.3, -9.9], "spread": [2.1, 1.6, 1.3]}}, "reactions": [{"equation": "[C₄H₉O₃P]H* + MoO₂Cl₂ → [C₄H₉O₃P]MoO₂Cl* + HCl, where the inhibitor's group is in square brackets", "vibrations": "calculated and estimated", "over_its_transition_state_from_the_bound_molecule": {"log10_prefactor_per_second_at_400_C": 12.6, "arrhenius_activation_energy_eV_at_400_C": {"r²SCAN+rVV10": 0.98, "rev-vdW-DF2": 1.23, "optB88-vdW": 1.11, "HSE06-D3(BJ)": 1.15, "ωB97M-V": 0.75}, "log10_rate_constant_per_second": {"r²SCAN+rVV10": [3.1, 5.2, 6.6], "rev-vdW-DF2": [0.7, 3.4, 5.1], "optB88-vdW": [1.9, 4.3, 5.8], "HSE06-D3(BJ)": [1.5, 4.0, 5.5], "ωB97M-V": [5.3, 6.9, 8.0], "spread": [4.6, 3.5, 2.9]}}, "log10_reverse_rate_constant_per_second": {"r²SCAN+rVV10": [12.1, 12.4, 12.5], "rev-vdW-DF2": [12.3, 12.5, 12.6], "optB88-vdW": [12.3, 12.5, 12.6], "HSE06-D3(BJ)": [12.1, 12.3, 12.5], "ωB97M-V": [12.2, 12.4, 12.6], "spread": [0.2, 0.2, 0.1]}, "log10_chance_that_a_colliding_molecule_reacts_before_it_leaves": {"r²SCAN+rVV10": [-10.0, -8.7, -7.8], "rev-vdW-DF2": [-13.2, -11.1, -9.8], "optB88-vdW": [-9.9, -8.6, -7.7], "HSE06-D3(BJ)": [-10.7, -9.2, -8.2], "ωB97M-V": [-7.2, -6.5, -6.0], "spread": [6.0, 4.6, 3.8]}, "log10_rate_per_site_per_second": {"r²SCAN+rVV10": [-5.8, -4.5, -3.6], "rev-vdW-DF2": [-8.9, -7.0, -5.7], "optB88-vdW": [-5.7, -4.4, -3.6], "HSE06-D3(BJ)": [-6.4, -5.0, -4.1], "ωB97M-V": [-3.0, -2.4, -1.9], "spread": [5.9, 4.6, 3.8]}}]}}, "run_times": ["annealing of the layer with the learned potential PET-MAD and D3(BJ), 2 runs (182 to 198 atoms): 855 to 1,331 s each on 16 vCPUs (Intel Xeon).", "search for the precursor's poses on the layer with the learned potential PET-MAD and D3(BJ), 2 runs (187 to 203 atoms): 803 to 1,587 s each on 16 vCPUs (AMD EPYC, Intel Xeon).", "search for the precursor's reaction in the layer with the learned potential PET-MAD and D3(BJ), 4 runs (187 to 203 atoms): 3,240 to 3,944 s each on 16 vCPUs (AMD EPYC, Intel Xeon).", "r²SCAN+rVV10 relaxation of a molecule in our DFT code, with the learned potential PET-MAD choosing the steps, 2 runs (2 to 5 atoms): 15 to 22 s each on 8 vCPUs (AMD EPYC).", "r²SCAN+rVV10 single point of a molecule in our DFT code, with a search for lower electronic states, 2 runs (2 to 5 atoms): 16 to 33 s each on 8 vCPUs (AMD EPYC).", "r²SCAN+rVV10 relaxation in our DFT code, with the learned potential PET-MAD choosing the steps, 20 runs (182 to 203 atoms): 32 to 481 s each on 16 vCPUs (AMD EPYC, Intel Xeon).", "anneals by molecular dynamics, and relaxations with a learned potential, and not DFT, 8 runs (187 to 203 atoms): 134 to 177 s each on one shared H100.", "r²SCAN+rVV10 single point in our DFT code, with a search for lower electronic states, 14 runs (182 to 203 atoms): 162 to 589 s each on 16 vCPUs (AMD EPYC, Intel Xeon).", "r²SCAN+rVV10 search for a saddle in our DFT code, with the learned potential PET-MAD choosing the steps, 7 runs (187 to 203 atoms): 152 to 834 s each on 16 vCPUs (AMD EPYC, Intel Xeon).", "rev-vdW-DF2 single point in our DFT code, with a search for lower electronic states, 2 runs (182 to 198 atoms): 104 to 234 s each on 16 vCPUs (Intel Xeon).", "optB88-vdW single point in our DFT code, with a search for lower electronic states, 2 runs (182 to 198 atoms): 146 to 280 s each on 16 vCPUs (Intel Xeon).", "HSE06-D3(BJ) single point in our DFT code, with a search for lower electronic states, 2 runs (182 to 198 atoms): 517 to 1,145 s each on 16 vCPUs (AMD EPYC, Intel Xeon).", "ωB97M-V single point in our DFT code, with a search for lower electronic states, 2 runs (182 to 198 atoms): 2,669 to 3,063 s each on 16 vCPUs (AMD EPYC).", "rev-vdW-DF2 single point of a molecule in our DFT code, with a search for lower electronic states, 2 runs (2 to 5 atoms): 15 to 16 s each on 8 vCPUs (AMD EPYC).", "optB88-vdW single point of a molecule in our DFT code, with a search for lower electronic states, 2 runs (2 to 5 atoms): 11 to 15 s each on 8 vCPUs (AMD EPYC).", "HSE06-D3(BJ) single point of a molecule in our DFT code, with a search for lower electronic states, 2 runs (2 to 5 atoms): 14 to 23 s each on 8 vCPUs (AMD EPYC).", "ωB97M-V single point of a molecule in our DFT code, with a search for lower electronic states, 2 runs (2 to 5 atoms): 35 to 38 s each on 8 vCPUs (AMD EPYC).", "rev-vdW-DF2 single points on 4 structures in our DFT code, with a search for lower electronic states (203 atoms): 698 s on 16 vCPUs (Intel Xeon).", "optB88-vdW single points on 4 structures in our DFT code, with a search for lower electronic states (203 atoms): 309 s on 16 vCPUs (AMD EPYC).", "HSE06-D3(BJ) single points on 4 structures in our DFT code, with a search for lower electronic states (203 atoms): 7,172 s on 16 vCPUs (Intel Xeon).", "ωB97M-V single points on 4 structures in our DFT code, with a search for lower electronic states (203 atoms): 24,090 s on 16 vCPUs (Intel Xeon).", "r²SCAN+rVV10 force constants by finite differences in our DFT code, 4 runs (182 to 203 atoms): 453 to 1,443 s each on 16 vCPUs (AMD EPYC, Intel Xeon).", "r²SCAN+rVV10 force constants by finite differences in our DFT code (5 atoms): 143 s on 8 vCPUs (AMD EPYC).", "rev-vdW-DF2 single points on 8 structures in our DFT code, with a search for lower electronic states (187 atoms): 2,281 s on 16 vCPUs (Intel Xeon).", "optB88-vdW single points on 8 structures in our DFT code, with a search for lower electronic states (187 atoms): 583 s on 16 vCPUs (AMD EPYC).", "HSE06-D3(BJ) single points on 8 structures in our DFT code, with a search for lower electronic states (187 atoms): 4,858 s on 16 vCPUs (AMD EPYC).", "ωB97M-V single points on 8 structures in our DFT code, with a search for lower electronic states (187 atoms): 43,223 s on 16 vCPUs (Intel Xeon)."]}